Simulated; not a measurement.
{"formula": "Mg6Au5Sn", "space_group": "Immm", "property": "plasma frequency and Fermi velocity", "method": {"name": "r²SCAN", "program": "The DFT code and BoltzTraP2 26.3.1", "known_error": "In our tests on 28 metals, its plasma frequencies missed the measured ones by 13% in the median and were mostly too high, most of all in the magnets Fe and FeSn, at 1.7 and 2.6 times the measured."}, "notes": ["BoltzTraP2 interpolated the bands from 2800 irreducible k-points. The sums over the Fermi surface are at 300 K, without spin–orbit coupling. The plasma frequency is Drude's, unscreened. All electrons are taken to have one mean free path λ, which isn't calculated. Correlations that make electrons heavier are left out."], "values": {"plasma_frequency_eV": 6.7, "rms_fermi_velocity_1e5_m_per_s": 11.0, "resistivity_times_mean_free_path_1e-16_ohm_m2": 12.5, "lowest_plasma_frequency_eV": 6.42, "highest_plasma_frequency_eV": 7.18, "resistivity_times_mean_free_path_along_best_axis_1e-16_ohm_m2": 11.1, "resistivity_times_mean_free_path_along_worst_axis_1e-16_ohm_m2": 13.9}, "structure": {"cell": {"a": 4.625, "b": 6.838, "c": 13.893}, "sites": [["Mg", "4g", 0, 0.227, 0], ["Mg", "8l", 0, 0.262, 0.3263], ["Au", "2b", 0, 0.5, 0.5], ["Au", "4i", 0, 0, 0.1692], ["Au", "4j", 0.5, 0, 0.3423], ["Sn", "2c", 0.5, 0.5, 0]], "relaxed_in": "r²SCAN", "starting_structure": "a calculated one from the Alexandria database"}, "ground_state": {"method": "r²SCAN", "program": "dft", "energy_above_hull_meV_per_atom": 46, "magnetic_order": "none"}, "notes_on_the_results": {"notes": ["The plasma frequency is 7.18 eV along a, 6.49 along b and 6.42 along c, with a root mean square of 6.70. On their own k-mesh, these sums have 0.26 states per eV and atom at the Fermi level.", "The resistivity times λ is 11.1 × 10⁻¹⁶ Ω m² along a, 12.9 along b and 13.9 along c, with a harmonic mean of 12.5."]}, "run_times": {"this_property": ["r²SCAN single point with band energies, 12 runs (12 atoms, 192 k-points): from 13 s (bands at 65 k-points) to 32 s (bands at 933 k-points) on 16 vCPUs (AMD EPYC), summing to 4.5 min.", "BoltzTraP2, band interpolation and Boltzmann transport, 5 runs (12 atoms, 7 bands): from 14 s (65 irreducible k-points) to 50 s (2,800 irreducible k-points) on 4 vCPUs (Intel Xeon), summing to 2.0 min.", "Together these used 81 vCPU-minutes."]}}